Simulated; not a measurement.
{"formula": "CdGa2O4", "space_group": "Fd-3m", "property": "spin–orbit splittings at the band edges", "method": {"name": "r²SCAN with spin–orbit coupling", "program": "dft", "known_error": "In our tests on 11 semiconductors with no atom heavier than tellurium, r²SCAN's split-off energies were typically 5% under the measured ones (in Carrier and Wei, arXiv:cond-mat/0403409), while its gaps are usually too narrow, and its spin splittings have had only one test against measurement (Sakano et al., arXiv:1205.3005)."}, "notes": ["The bands, and so the gap, were made self-consistent with spin–orbit coupling, with no atom moved.", "The crystal has an inversion, which with time reversal keeps every level twofold, so no band's spins are split.", "Coordinates of k are in the reciprocal axes of the conventional cell.", "The remaining notes are on the crystal's structure and ground state.", "The gap of an oxide of Zn, Cd, In or tetravalent Sn in r²SCAN is often half the real one."], "caution": "The crystal's structure or ground state is in some doubt; see the notes after the results.", "values": {"r²SCAN_gap_without_the_coupling_eV": 2.35, "r²SCAN_gap_with_the_coupling_eV": 2.35, "valence_top_at": "near k = (0.58, 0.58, 0)", "conduction_bottom_at": "Γ", "valence_spin_splitting_meV": 0, "valence_spin_splitting_coefficient_α_eV_Å": 0, "conduction_spin_splitting_meV": 0, "conduction_spin_splitting_coefficient_α_eV_Å": 0}, "measured": ["Measured: band gap 3.5 eV (powder, diffuse reflectance)."], "structure": {"origin_choice": 2, "cell": {"a": 8.613}, "sites": [["Cd", "8a", 0.125, 0.125, 0.125], ["Ga", "16d", 0.5, 0.5, 0.5], ["O", "32e", 0.2681, 0.2681, 0.2681]], "relaxed_in": "r²SCAN", "starting_structure": "a calculated one from the Materials Project"}, "ground_state": {"method": "r²SCAN", "program": "dft", "energy_above_hull_meV_per_atom": 0, "magnetic_order": "none"}, "notes_on_the_results": {"notes": ["Without the coupling, neither edge is a threefold level that lies clear of the other bands, so no split-off energy is given.", "The remaining notes are on the crystal's structure and ground state.", "Learned potentials relaxed some other structures of this formula and put them higher, and DFT didn't calculate them, so one may still be lower."]}, "run_times": {"this_property": ["r²SCAN+SOC single point with band energies (14 atoms, 4×4×4 k-mesh, with a search for the band edges over many further k-points): 7 s on 16 vCPUs (AMD EPYC)."]}}